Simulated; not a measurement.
{"formula": "Sr2PtAgAl4", "space_group": "Amm2", "property": "optical response and colour of a metal", "method": {"name": "r²SCAN", "program": "dft", "known_error": "In our tests on 21 metals, its reflectance near 633 nm missed the measured one by 4 percentage points in the median, but by 19 to 28 in copper, TiN and AuAl₂, and in an earlier test by 38 in VN."}, "notes": ["The spectrum is that of independent particles, without local fields or spin–orbit coupling. The free electrons' damping isn't calculated, but taken as 0.1 eV. The transitions between bands are smeared by 0.1 eV, and their lifetimes, which would smooth peaks and dips, are left out.", "A reflectance is a flat surface's at normal incidence, and the colour is that of its mirror reflection in daylight. They and ε are means over polarisations. The film is free-standing and has that mean ε, and the sunlight is AM1.5G. The sphere is far smaller than the wavelength, and a value for a range is a mean over photon energy.", "The lowest plasmon is taken as the first energy at which ε₁ rises through zero with an ε₂ under 2, or under 5 if that zero is sharp. The strongest peak of energy loss can lie far higher. Over 8 eV ε₁ often grazes zero, so the plasmon can be many eV wide, and another zero could have counted. Its energy hasn't been tested against measurement."], "values": {"unscreened_plasma_energy_of_free_electrons_eV": 4.29, "least_unscreened_plasma_energy_over_polarisations_eV": 3.62, "polarisation_of_plasmon_and_onset": "along b", "lowest_plasmon_eV": 12.51, "interband_onset_eV": null, "reflectance_percent": {"450 nm": 47, "550 nm": 44, "633 nm": 50, "650 nm": 53}, "permittivity_at_633_nm": {"ε1": -3.3, "ε2": 9.9}, "interband_ε2": {"0.5 eV": 57, "0.75 eV": 45, "1 eV": 24, "1.25 eV": 17, "1.5 eV": 17, "2 eV": 9.6, "3 eV": 11, "5 eV": 4.7}, "plasmonic_quality_−ε1/ε2_at_633_nm": 0.33, "colour_CIELAB": {"L*": 73, "a*": 4, "b*": -2, "C*": 4}, "sunlight_absorbed_by_an_opaque_piece_percent": 41, "daylight_through_a_10_nm_film_percent": 39, "width_of_hyperbolic_range_eV": 0.0, "absorption_of_a_small_sphere_in_water_um2_per_um3": {"400 to 700 nm": 23, "700 to 1350 nm": 7.0}, "mean_interband_ε2_from_800_to_2500_nm": 30}, "structure": {"cell": {"a": 7.42, "b": 4.27, "c": 11.599}, "sites": [["Sr", "2a", 0, 0, 0], ["Sr", "2b", 0.5, 0, 0.0984], ["Pt", "2a", 0, 0, 0.2698], ["Ag", "2b", 0.5, 0, 0.8246], ["Al", "4c", 0.1811, 0, 0.7261], ["Al", "4c", 0.3019, 0, 0.3725]], "relaxed_in": "r²SCAN", "starting_structure": "a calculated one from the Open Quantum Materials Database"}, "ground_state": {"method": "r²SCAN", "program": "dft", "energy_above_hull_meV_per_atom": 39, "magnetic_order": "none"}, "notes_on_the_results": {"notes": ["The free electrons' plasma energy is 4.29 eV (4.3 along a, 4.9 along b and 3.6 along c). The plasmon is given for light polarised along b, where the crystal conducts best. That polarisation's ε₁ first rises through zero at 2.30 eV, but with an ε₂ of 9.9 that is too damped to count as a plasmon. The lowest zero that is sharp, or has little loss, is the plasmon at 12.51 eV.", "Up to 8 eV, the mean ε₂ of the transitions between bands has a local peak of 12 at 2.7 eV. For light polarised along b, the ε₂ of the transitions between bands is already over 1 at 0.3 eV, the lowest energy that is looked at, so no onset is given. A clear window, in which it stays under 1 just above the plasmon, is looked for only where the plasmon lies under 5 eV.", "At 633 nm, depending on the polarisation, it reflects 48% along a, 50% along b and 53% along c, a contrast of 6 points by the unrounded values.", "The absorption of a small sphere of it in water has no strong, clear peak between 0.5 and 5 eV, but rises to 110 μm² per μm³ by 5 eV. The sphere's plasmon needs ε₁ near −3.5 and a small ε₂.", "From 4.13 eV to 4.84 eV, ε₁ is negative for one polarisation and positive for another, and that is the widest of several such stretches. But to count as hyperbolic it has to be larger in size than ε₂ in both, and no such range is 0.05 eV wide. Within that stretch it comes nearest at 4.56 eV, where ε is −4.3 + 4.2i along a, −3.2 + 6.6i along b and 0.93 + 5.6i along c."]}, "run_times": {"this_property": ["r²SCAN single point with independent-particle optics (8 atoms, 320 k-points, 80-point k-mesh for the optics, 103 bands, k·p interpolation between the k-points): 82 s on 4 vCPUs (AMD EPYC)."]}}